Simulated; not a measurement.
{"formula": "Hf3GeO8", "space_group": "I-42m", "property": "lattice thermal conductivity", "of": {"temperature_K": 300}, "method": {"name": "the phonons' Boltzmann equation by relaxation times, with three-phonon and isotope scattering, and wave-like tunnelling between branches, on forces from r²SCAN", "program": "The DFT code and phono3py 4.13, with our own scripts for the force constants", "known_error": "In our tests near 300 K, some in PBEsol, crystals that were too anharmonic for this method or had imaginary modes came out at 0.3 to 4 times the measured value."}, "notes": ["The crystal is taken as perfectly ordered, and any mixing of its elements on one kind of site, as in a solid solution, would usually lower the conductivity, and greatly if their masses differ widely.", "Wavevectors q are in the reciprocal axes of the conventional cell.", "The values leave out spin–orbit coupling.", "The remaining notes are on the crystal's structure and ground state.", "The gap in r²SCAN is typically 20 to 30% too narrow, by our tests."], "caution": "Some of these results are doubtful; see the notes after them.", "values": {"conductivity_W_per_m_K": null}, "structure": {"cell": {"a": 4.984, "c": 10.442}, "sites": [["Hf", "2a", 0, 0, 0], ["Hf", "4d", 0, 0.5, 0.25], ["Ge", "2b", 0, 0, 0.5], ["O", "8i", 0.1966, 0.1966, 0.1599], ["O", "8i", 0.2148, 0.2148, 0.4113]], "relaxed_in": "r²SCAN", "starting_structure": "a calculated one from the Materials Project"}, "ground_state": {"method": "r²SCAN", "program": "dft", "energy_above_hull_meV_per_atom": 12, "magnetic_order": "none"}, "notes_on_the_results": {"notes": ["The conductivity isn't settled, since the fitted force constants give imaginary phonons, among them one of 5i cm⁻¹ at q = (0, 0, 1/3) (in the Brillouin zone of I-42m), with 73% of its kinetic energy on Hf and 18% on O, which may be the fit's error or a real instability.", "With the imaginary modes simply left out, phono3py gives 3.9 W/(m K) at 300 K, as a mean over directions, with principal values from 3.3 to 4.2. That is by relaxation times and tunnelling, and without four-phonon scattering. It may be far off, and counts as no value. In our test in DFT, five real crystals with modes of up to 110i cm⁻¹ came out at 0.3 to 1.9 times their measured conductivities.", "A separate calculation of its harmonic spectrum, by frozen waves, found no imaginary mode at its own wavevectors."]}, "run_times": {"this_property": ["Drawing of randomly displaced supercells: 2 s on 4 vCPUs (AMD EPYC).", "r²SCAN single point, 38 runs: from 10 s (60 atoms, 2×2×2 k-mesh) to 18 s (60 atoms, 12 k-points) on 16 vCPUs, summing to 7.8 min.", "r²SCAN single point, 84 runs: from 11 s (48 atoms, 4 k-points) to 48 s (36 atoms, 18 k-points) on 4 vCPUs, summing to 32 min.", "r²SCAN DFPT permittivity and Born charges with their ground state (12 atoms, 75 k-points, 75-point k-mesh for the density and further k-points of its own for the field's response): 17 s on 4 vCPUs (Intel Xeon 6975P-C).", "phono3py, harmonic phonons, after a fit of force constants to given forces (12 atoms, 810 q-points): 56 s on 16 vCPUs (AMD EPYC).", "phono3py, phonon Boltzmann transport by relaxation times with three-phonon scattering, after a fit of force constants to given forces (12 atoms, 810 q-points): 4.8 min on 16 vCPUs (AMD EPYC).", "Together these used 5.7 vCPU-hours."]}}